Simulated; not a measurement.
{"formula": "Pb4(BO3)2(SO4)", "space_group": "P2_1/c", "property": "relaxed structure and ground state", "method": {"name": "LDA", "program": "dft", "in_general": "The crystal is relaxed with density functional theory in a plane-wave PAW code, using LDA, the local density approximation, with spin. DFT starts from a learned potential's guess (PET-MAD or PET-OMat) where that lies near the starting structure, and from the starting structure too where the guess goes far. A few collinear magnetic orders are tried wherever a moment survives, and the relaxation keeps the starting symmetry unless such an order lowers it. All this is at 0 K, for perfectly ordered crystals, without zero-point energy, spin–orbit coupling, a Hubbard U or long-range dispersion forces.", "caveats": ["Spin–orbit coupling, which is left out, may narrow this gap. In our tests on 186 insulators with lead, pooled over methods from PBE and r²SCAN to hybrids and G₀W₀, it took 0.3 eV off the gap in the median, and up to 1.4.", "Its PAW files were made for PBE, and in tests two programs' LDA formation energies typically differed by 0.01 eV per atom, and by 0.02 in oxides."]}, "values": {"volume_Å3_per_atom": 13.88, "density_g_per_cm3": 7.34, "formation_energy_eV_per_atom": -1.906, "band_gap_eV": 2.93, "least_direct_gap_eV": 3.12, "magnetic_order": "none"}, "structure": {"cell": {"a": 6.801, "b": 15.701, "c": 9.398, "beta": 109.84}, "sites": [["Pb", "4e", -0.0061, 0.1801, 0.425], ["Pb", "4e", 0.138, 0.0623, 0.8005], ["Pb", "4e", 0.3491, 0.0709, 0.1972], ["Pb", "4e", 0.4538, 0.6699, 0.907], ["B", "4e", 0.2014, 0.2443, 0.2282], ["B", "4e", 0.2662, 0.5016, 0.9996], ["S", "4e", 0.2842, 0.6306, 0.5077], ["O", "4e", 0.0506, 0.2018, 0.7428], ["O", "4e", 0.082, 0.5947, 0.5031], ["O", "4e", 0.1806, 0.5071, 0.8442], ["O", "4e", 0.2335, 0.0689, 0.5759], ["O", "4e", 0.2566, 0.243, 0.1018], ["O", "4e", 0.2833, 0.1824, 0.3375], ["O", "4e", 0.2984, 0.7227, 0.5476], ["O", "4e", 0.3093, 0.6199, 0.3582], ["O", "4e", 0.387, 0.5681, 0.0755], ["O", "4e", 0.4558, 0.5867, 0.6277]], "relaxed_in": "LDA", "starting_structure": "a measured one from the Crystallography Open Database", "before_relaxation": {"space_group": "P2_1/c", "cell": {"a": 6.936, "b": 15.878, "c": 9.605, "beta": 110.77}, "sites": [["Pb", "4e", 0.0065, 0.1779, 0.4249], ["Pb", "4e", 0.1447, 0.0603, 0.7964], ["Pb", "4e", 0.3497, 0.0714, 0.2047], ["Pb", "4e", 0.4379, 0.6756, 0.9053], ["B", "4e", 0.2041, 0.2479, 0.2257], ["B", "4e", 0.263, 0.5039, 0.9989], ["S", "4e", 0.2847, 0.6338, 0.512], ["O", "4e", 0.0576, 0.1973, 0.7388], ["O", "4e", 0.0853, 0.5986, 0.4966], ["O", "4e", 0.1791, 0.5066, 0.8438], ["O", "4e", 0.2309, 0.0648, 0.5754], ["O", "4e", 0.2607, 0.2471, 0.1042], ["O", "4e", 0.2796, 0.1848, 0.3329], ["O", "4e", 0.2956, 0.7232, 0.5596], ["O", "4e", 0.3177, 0.631, 0.369], ["O", "4e", 0.3844, 0.5701, 0.0724], ["O", "4e", 0.4489, 0.589, 0.6284]]}}, "measured": ["Measured at 294 K: a = 6.936 Å, b = 15.878 Å, c = 9.605 Å and β = 110.77° (Ruan et al., Journal of Solid State Chemistry, 2018; COD 1561146). The relaxed volume is 4.6% smaller. In the measured cell, the relaxed fractional coordinates put every atom within 0.21 Å of its measured place."], "notes_on_the_results": {"notes": ["Relaxed Pb₄(BO₃)₂(SO₄): space group P2_1/c, 68 atoms in the primitive cell, 13.88 Å³ per atom, 7.34 g/cm³", "Neighbours: Pb1 and Pb3 have 7 O at 2.28 to 2.92 Å [more O from 3.13 Å]. Pb2 has 5 O at 2.29 to 2.79 Å [1 more O at 3.07 Å]. Pb4 has 6 O (5 at 2.40 to 2.61 and 1 at 2.94 Å) [1 more O at 3.10 Å]. B1 and B2 have 3 O at 1.36 to 1.39 Å. S has 4 O (1 at 1.47, 1 at 1.48 and 2 at 1.49 Å). O1 has 1 B at 1.37 Å and 3 Pb (1 at 2.29, 1 at 2.64 and 1 at 2.90 Å). O2 and O8 have 1 S at 1.47 to 1.48 Å and 2 Pb at 2.66 to 2.92 Å. O3 and O9 have 1 B at 1.37 to 1.38 Å and 2 Pb at 2.28 to 2.41 Å. O4 and O6 have 1 B at 1.38 to 1.39 Å and 3 Pb at 2.32 to 2.61 Å. O5 has 1 B at 1.36 Å and 3 Pb (1 at 2.32, 1 at 2.42 and 1 at 2.85 Å). O7 has 1 S at 1.49 Å and 2 Pb at 2.58 and 2.59 Å. O10 has 1 S at 1.49 Å and 3 Pb (1 at 2.64, 1 at 2.72 and 1 at 2.94 Å). The shortest Pb–B distance is 2.86 Å and Pb–Pb 3.51 Å.", "Formation energy: −1.906 eV per atom, from fcc Pb (space group Fm-3m), α-rhombohedral B (space group R-3m), orthorhombic S₈ (space group Fddd) and O₂ molecules.", "Magnetism: no moments survive from a start with parallel spins.", "Band gap (LDA): 2.93 eV, indirect, from the zone-boundary point k = (0, 0.5, 0.5) to Γ. The least direct gap is 3.12 eV, at Γ. Spin–orbit coupling, which is left out, may narrow this gap. In our tests on 186 insulators with lead, pooled over methods from PBE and r²SCAN to hybrids and G₀W₀, it took 0.3 eV off the gap in the median, and up to 1.4. Here k is in the reciprocal axes of the conventional cell."]}, "run_times": {"this_calculation": ["The learned potential PET-MAD, first guess at the structure, which DFT may not use (68 atoms): 17 s on 4 vCPUs (Intel Xeon).", "LDA single point (68 atoms, 12 k-points, spin-polarised): 30 s on 16 vCPUs (AMD EPYC).", "LDA relaxation, 3 runs (68 atoms): from 31 s (12 k-points, 5 steps) to 71 s (12 k-points, 9 steps) on 16 vCPUs (Intel Xeon), summing to 2.5 min.", "LDA single point with band energies, 2 runs (68 atoms, 12 k-points): 45 s (bands at 49 k-points) and 49 s (bands at 25 k-points) on 16 vCPUs.", "Together these used 74 vCPU-minutes."]}}